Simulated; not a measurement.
{"formula": "TlPbScCl6", "space_group": "P-31c", "property": "band gap", "method": {"name": "HSE06, without phonons or spin–orbit coupling, but for the values that name the coupling", "program": "dft", "known_error": "In our tests on ten halides of Tl or Pb, HSE06 without spin–orbit coupling missed the measured gap by 0.3 eV on average, either way."}, "notes": ["HSE06's band edges were sought on its k-mesh, at points where the ground state's bands lie at or near their edges, and where its own levels pointed to a narrower gap. So a place that symmetry doesn't fix is usually taken from those bands, and is only rough.", "The change that spin–orbit coupling makes to the gap is from HSE06 made self-consistent with it.", "In our tests on five halides of Tl or Pb, HSE06's gap with the coupling was 0.4 to 1.0 eV narrower than the measured one.", "Coordinates of k are in the reciprocal axes of the conventional cell."], "structure": {"cell": {"a": 7.132, "c": 12.541}, "sites": [["Tl", "2b", 0, 0, 0], ["Pb", "2c", "1/3", "2/3", 0.25], ["Sc", "2d", "2/3", "1/3", 0.25], ["Cl", "12i", 0.0405, 0.392, 0.6337]], "relaxed_in": "r²SCAN+rVV10", "starting_structure": "a calculated one from the Alexandria database"}, "values": {"band_gap_eV": 4.48, "gap_type": "indirect", "valence_top_at": "Γ", "conduction_bottom_at": "near k = (0.45, −0.22, 0.1)", "least_direct_gap_eV": 4.55, "least_direct_gap_at": "Γ", "band_gap_with_spin_orbit_eV": 4.13, "least_direct_gap_with_spin_orbit_eV": 4.18}, "ground_state": {"method": "r²SCAN+rVV10", "program": "dft", "energy_above_hull_meV_per_atom": 44, "band_gap_eV": 3.59, "band_gap_with_spin_orbit_eV": 3.44, "magnetic_order": "none"}, "run_times": {"this_property": ["HSE06 single point with band energies, 2 runs (18 atoms, 12 k-points): 32 s (bands at 2 k-points) and 74 s (bands at 4 k-points) on 16 vCPUs (Intel Xeon).", "HSE06+SOC single point with band energies (18 atoms, 12 k-points, bands at 2 k-points): 2.4 min on 32 vCPUs (Intel Xeon).", "Together these used 1.7 vCPU-hours."]}}